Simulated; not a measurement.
{"formula": "BaZnF4", "space_group": "Cmc2_1", "property": "the volume at which its energy is least, and the bulk modulus", "method": {"name": "AFQMC on the volume, starting from the crystal as relaxed in r²SCAN", "program": "Our DFT code; VASP 6.6.1", "by_quantity": ["bulk modulus: AFQMC, under hydrostatic pressure; in a supercell of 12 atoms, carried to the infinite crystal by the RPA", "volume: AFQMC; in a supercell of 12 atoms, carried to the infinite crystal by the RPA"], "in_general": "Auxiliary-field quantum Monte Carlo (AFQMC), without a constraint, in a supercell of up to 168 electrons, carried to the infinite crystal by Hartree–Fock and the random-phase approximation (RPA). It takes three volumes, without vibrations. For twelve simple crystals its volumes lay 0.9% above the measurements in Goldzak et al. (2022) on average, and r²SCAN's 1.2%. Its bulk moduli missed by 2% (at most 8%), and r²SCAN's by 3%. Our DFT code does the random walk, with harder atomic datasets than a ground state's, at their own cutoff. VASP gives Hartree–Fock and the RPA. Our own scripts choose the supercells, extrapolate in the basis and the k-mesh, and add the parts.", "caveats": ["Our DFT code calculated the energy by auxiliary-field quantum Monte Carlo (AFQMC) at 13.41, 14.82 and 16.37 Å³ per atom, in a supercell of 12 atoms at one k-point, with a basis made from PBEsol's orbitals. VASP carried it to the infinite crystal by the random-phase approximation (RPA) on Hartree–Fock orbitals. The cell's shape changes as it does under a slight pressure in r²SCAN. At each volume, r²SCAN relaxed the atoms.", "The errors are judged from the walk's noise, and from our tests on other crystals against measurements and in larger supercells."]}, "notes": ["Our DFT code calculated the energy by auxiliary-field quantum Monte Carlo (AFQMC) at 13.41, 14.82 and 16.37 Å³ per atom, in a supercell of 12 atoms at one k-point, with a basis made from PBEsol's orbitals. VASP carried it to the infinite crystal by the random-phase approximation (RPA) on Hartree–Fock orbitals. The cell's shape changes as it does under a slight pressure in r²SCAN. At each volume, r²SCAN relaxed the atoms.", "The errors are judged from the walk's noise, and from our tests on other crystals against measurements and in larger supercells. The curve's shape is r²SCAN's: the volume takes only its slope from AFQMC, and the bulk modulus its curvature too."], "structure": {"cell": {"a": 4.212, "b": 14.5, "c": 5.822}, "sites": [["Ba", "4a", 0, 0.1464, 0], ["Zn", "4a", 0, 0.4121, 0.0375], ["F", "4a", 0, 0.0779, 0.5483], ["F", "4a", 0, 0.3012, 0.2396], ["F", "4a", 0, 0.3311, 0.7672], ["F", "4a", 0, 0.4718, 0.3612]], "relaxed_in": "r²SCAN", "starting_structure": "a measured one from the Crystallography Open Database"}, "values": {"volume_by_AFQMC_in_Å³_per_atom": 14.76, "correction_by_AFQMC_to_the_volume_in_%": -0.4, "bulk_modulus_by_AFQMC_in_GPa": 59}, "notes_on_the_results": {"notes": ["Volume by AFQMC: 14.76 ± 0.24 Å³ per atom, with the atoms at rest, which is 0.4% smaller than r²SCAN's 14.82. The difference is no more than the error, so it doesn't settle which volume is the larger.", "Bulk modulus by AFQMC: 59 ± 5 GPa, at that volume. On the same path r²SCAN gives 57 GPa, at its own volume.", "From the smallest volume to the largest, AFQMC's energy changes by 2 meV per atom, and r²SCAN's by −1. Of AFQMC's, Hartree–Fock gives −75, the RPA's correlation 63 and the walk 14.", "Found in the same way, and set against r²SCAN's, the volume with Hartree–Fock alone is over 5% larger, and with the RPA on Hartree–Fock orbitals it is about 1% larger."], "on_the_method": {"uncertainty_of_the_calculation": {"bulk modulus": "5.0 GPa", "volume": "0.24 Å³ per atom"}}}, "run_times": {"this_calculation": ["Our DFT code, PBEsol ground state (12 atoms, 18 k-points): 5 s on 4 vCPUs (AMD EPYC).", "Our DFT code, r²SCAN relaxation in a fixed cell, 6 runs (12 atoms, 216 k-points): from 22 s (5 steps) to 64 s (8 steps) on 16 vCPUs, summing to 3.7 min.", "Our DFT code, free-projection AFQMC energy with its PBEsol orbitals, 3 runs (12 atoms, 1 k-point, 96 correlated electrons, 312 orbitals): from 28 min to 46 min (both of those: statistical error of 0.8 meV per atom) on 32 vCPUs (Intel Xeon), summing to 2.0 h."]}}